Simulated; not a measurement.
{"material": "amorphous Si₉₅Li₅ oxide", "family": "silicate glasses and oxynitrides", "design": {"base": "Si", "second": "Li", "second_percent": 5, "third": null, "third_percent": 0, "fourth": null, "fourth_percent": 0, "nitrogen": 0}, "nominal_atomic_percent": {"Li": 1.71, "O": 65.81, "Si": 32.48}, "method": "One cell of this glass, which learned potentials quenched from the melt and DFT then relaxed. One cell's values scatter about the glass's. Springs kept the hot anions from pairing. So fast a quench leaves more disorder than a real glass has, and the composition may really crystallise or unmix. VASP then calculated the cells in r²SCAN+rVV10 at one k-point, without spin. A cell counts as relaxed if no force is over 0.15 eV/Å. A learned potential proposes how the ions follow a strain or a field, and directions in which it slides are pinned. That can leave one cell's modulus a fifth too high. The moduli are Voigt's averages, an upper bound. Neighbours are counted within 1.32 times the cation's usual distance to its three nearest anions, and their means are over the cations. The mean bond length averages each kind of bond's median. The formation energy is from the elements' crystals and molecules, whose runs had their own cutoff and k-meshes, with no correction. The electrons' responses are plain r²SCAN's. The spectrum is of independent electrons on a finer mesh, with the empty bands raised by HSE06's shift. Tauc's line is fitted where α is 30,000 to 200,000 per cm, and no gap is given where it ends well below the cells' lowest transitions. The index is at 633 nm, from ε∞ in a finite field, with that spectrum's dispersion.", "check_against_measurements": {"summary": "Against measurements on dense films and bulk glasses of oxides and oxynitrides, this method's mean error, and its root-mean-square error in a change, were: density 1% low and 5% (45 cases); Young's modulus 18% low and 21% (29 cases); index 1% high and 3% (34 cases); dielectric constant κ 3% low and 37% (76 cases); Tauc gap 13% low and 23% (31 cases, and 1 with no value). Over amorphous materials of all sorts, they were 1% high and 2% for 50 bond lengths, and 1% high and 13% for 53 coordination numbers. No formation energy or thermal conductivity was compared.", "properties": {"density": {"bar": "met", "least_change_taken_as_resolved": "12%"}, "Young's modulus": {"bar": "missed, with an error in a change of 21% (23% among films), against a bar of 11% and 64% for predicting no change", "least_change_taken_as_resolved": "26%"}, "refractive index": {"bar": "missed, with an error in a change of 4.1% among films, against a bar of 3.5% and 19% for predicting no change", "least_change_taken_as_resolved": "7%"}, "dielectric constant κ": {"bar": "missed, with an error in a change of 37% (45% among films), against a bar of 15% and 90% for predicting no change", "least_change_taken_as_resolved": "45%"}, "Tauc gap": {"bar": "missed, with an error in a change of 23%, against a bar of 9% and 39% for predicting no change", "least_change_taken_as_resolved": "26%"}, "mean bond length": {"bar": "missed, with an error in a change of 2.7% among films, against a bar of 2% and 22% for predicting no change", "least_change_taken_as_resolved": "4%"}, "mean coordination number": {"bar": "missed, with an error in a change of 13% (15% among films), against a bar of 10% and 69% for predicting no change", "least_change_taken_as_resolved": "17%"}}}, "atoms_in_the_cell": {"Li": 2, "O": 67, "Si": 33}, "density_g_per_cm3": 2.302, "youngs_modulus_gpa": 68.562, "mean_coordination": 3.943, "mean_bond_length_angstrom": 1.635, "formation_energy_ev_per_atom": -2.923, "static_dielectric_constant": 4.082, "refractive_index": 1.484, "tauc_gap_ev": 7.592, "bulk_modulus_gpa": 37.616, "shear_modulus_gpa": 28.658, "electronic_dielectric_constant": 2.179, "hse06_gap_between_levels_at_gamma_ev": 6.295, "failures": [], "structure_from_the_learned_potential": {"cubic_cell_side_angstrom": 11.332, "positions_angstrom": {"Li": [[3.801, 9.123, 0.949], [1.688, 8.519, 9.962]], "O": [[2.769, 10.142, 6.9], [9.176, 6.95, 10.5], [6.762, 7.655, 4.327], [3.064, 7.685, 7.479], [7.176, 7.828, 6.921], [7.17, 5.12, 10.842], [5.24, 0.996, 1.212], [7.322, 3.28, 6.226], [11.033, 7.452, 3.742], [9.566, 7.526, 5.87], [3.646, 10.478, 2.292], [1.311, 3.621, 1.738], [6.598, 2.695, 10.992], [8.595, 3.298, 8.36], [10.86, 4.882, 3.198], [8.153, 1.08, 2.13], [6.71, 5.099, 8.262], [2.764, 2.796, 8.742], [0.721, 2.63, 4.136], [9.238, 3.262, 10.755], [5.713, 2.762, 8.193], [1.174, 2.14, 10.775], [8.052, 0.74, 5.391], [4.722, 9.294, 8.622], [0.546, 7.006, 10.271], [1.648, 1.132, 6.075], [10.751, 4.836, 9.41], [6.83, 0.187, 10.654], [6.092, 6.502, 2.063], [3.8, 5.795, 0.84], [6.309, 2.34, 4.094], [2.147, 1.128, 1.505], [10.732, 9.759, 5.14], [6.784, 5.005, 4.076], [1.352, 0.07, 3.756], [4.671, 4.775, 9.911], [3.919, 6.195, 3.507], [8.685, 6.464, 2.901], [3.386, 3.25, 0.302], [11.143, 2.464, 8.717], [3.317, 8.269, 10.638], [5.101, 6.404, 5.929], [8.034, 3.672, 1.634], [2.035, 4.985, 10.28], [1.608, 0.523, 8.588], [9.439, 8.389, 8.28], [4.969, 8.946, 6.0], [1.215, 5.943, 7.934], [4.477, 4.074, 4.976], [4.553, 1.34, 10.005], [10.788, 6.728, 1.327], [8.784, 2.899, 4.048], [2.549, 5.758, 5.72], [5.72, 7.128, 9.756], [10.379, 2.497, 2.094], [10.4, 8.95, 10.824], [5.513, 9.306, 11.228], [8.612, 9.992, 6.393], [5.046, 4.076, 2.422], [10.466, 0.798, 5.169], [0.874, 7.774, 6.042], [6.234, 10.892, 3.196], [7.793, 9.265, 10.049], [7.714, 9.955, 1.293], [3.966, 1.008, 7.403], [3.895, 1.133, 3.519], [8.825, 10.36, 3.671]], "Si": [[1.906, 6.803, 6.766], [2.008, 2.537, 0.758], [3.918, 9.052, 7.232], [9.13, 8.458, 9.835], [3.467, 4.728, 10.979], [4.284, 2.076, 8.577], [1.335, 2.021, 9.18], [4.932, 0.248, 2.601], [10.301, 6.357, 2.838], [0.645, 1.135, 4.808], [6.09, 5.56, 9.697], [7.788, 3.711, 0.035], [7.776, 10.906, 2.619], [6.977, 10.022, 11.193], [4.695, 5.652, 2.17], [5.674, 3.798, 3.903], [8.672, 8.461, 6.846], [0.82, 5.623, 9.443], [10.59, 7.34, 11.22], [6.032, 7.721, 5.78], [0.143, 3.427, 2.849], [7.079, 3.583, 7.779], [2.606, 0.358, 2.829], [2.487, 0.363, 7.203], [7.676, 2.228, 5.04], [3.995, 5.618, 5.046], [8.815, 2.515, 2.481], [5.776, 1.333, 11.059], [9.931, 3.43, 9.285], [7.136, 6.41, 3.336], [9.35, 10.87, 5.179], [4.765, 8.432, 10.014], [10.893, 8.185, 5.178]]}}, "structure_relaxed_by_dft": {"cubic_cell_side_angstrom": 11.323, "positions_angstrom": {"Li": [[3.79, 9.092, 0.966], [1.658, 8.553, 9.951]], "O": [[2.773, 10.14, 6.878], [9.161, 6.943, 10.484], [6.763, 7.645, 4.329], [3.067, 7.682, 7.474], [7.169, 7.809, 6.928], [7.161, 5.126, 10.829], [5.236, 0.99, 1.219], [7.307, 3.269, 6.216], [11.042, 7.451, 3.74], [9.55, 7.513, 5.855], [3.645, 10.465, 2.308], [1.319, 3.626, 1.735], [6.576, 2.705, 10.997], [8.589, 3.306, 8.348], [10.85, 4.879, 3.197], [8.144, 1.083, 2.121], [6.701, 5.106, 8.246], [2.757, 2.798, 8.731], [0.72, 2.629, 4.131], [9.217, 3.252, 10.746], [5.707, 2.768, 8.194], [1.176, 2.132, 10.77], [8.047, 0.734, 5.379], [4.718, 9.304, 8.612], [0.545, 7.003, 10.26], [1.638, 1.145, 6.085], [10.745, 4.825, 9.421], [6.824, 0.196, 10.645], [6.1, 6.496, 2.056], [3.798, 5.798, 0.84], [6.307, 2.328, 4.077], [2.152, 1.131, 1.518], [10.726, 9.749, 5.148], [6.781, 4.995, 4.07], [1.351, 0.069, 3.766], [4.663, 4.778, 9.898], [3.927, 6.188, 3.508], [8.689, 6.464, 2.902], [3.397, 3.242, 0.301], [11.134, 2.457, 8.714], [3.298, 8.27, 10.621], [5.103, 6.385, 5.933], [8.031, 3.683, 1.637], [2.029, 4.973, 10.286], [1.619, 0.51, 8.593], [9.444, 8.387, 8.268], [4.968, 8.932, 5.986], [1.224, 5.927, 7.937], [4.472, 4.058, 4.968], [4.541, 1.339, 9.999], [10.782, 6.728, 1.323], [8.779, 2.894, 4.043], [2.547, 5.754, 5.716], [5.709, 7.134, 9.744], [10.377, 2.496, 2.085], [10.39, 8.945, 10.812], [5.501, 9.305, 11.217], [8.599, 9.978, 6.383], [5.046, 4.07, 2.41], [10.456, 0.796, 5.173], [0.864, 7.765, 6.06], [6.238, 10.88, 3.201], [7.783, 9.261, 10.03], [7.708, 9.946, 1.284], [3.967, 1.012, 7.392], [3.899, 1.139, 3.531], [8.831, 10.35, 3.659]], "Si": [[1.906, 6.794, 6.77], [2.016, 2.536, 0.759], [3.919, 9.05, 7.221], [9.122, 8.457, 9.82], [3.468, 4.725, 10.974], [4.28, 2.079, 8.571], [1.336, 2.014, 9.174], [4.933, 0.246, 2.612], [10.303, 6.357, 2.837], [0.642, 1.139, 4.812], [6.08, 5.567, 9.681], [7.771, 3.717, 0.038], [7.776, 10.897, 2.61], [6.967, 10.017, 11.177], [4.7, 5.65, 2.165], [5.67, 3.788, 3.893], [8.662, 8.448, 6.842], [0.822, 5.614, 9.445], [10.578, 7.333, 11.206], [6.03, 7.705, 5.78], [0.148, 3.428, 2.841], [7.071, 3.587, 7.768], [2.609, 0.358, 2.842], [2.488, 0.365, 7.197], [7.669, 2.221, 5.032], [3.994, 5.605, 5.046], [8.811, 2.517, 2.472], [5.763, 1.337, 11.057], [9.92, 3.423, 9.279], [7.139, 6.403, 3.333], [9.344, 10.855, 5.173], [4.75, 8.434, 10.001], [10.887, 8.174, 5.181]]}}, "run_times": ["melt and quench on the learned potential PET-MAD-S 1.6 (with VASP's single points, to correct its pressure), 4 runs (99 to 102 atoms): 5,007 to 5,578 s each on 4 vCPUs (AMD EPYC, Intel Xeon).", "r²SCAN+rVV10 relaxation in VASP, 6 runs (99 to 102 atoms): 277 to 746 s each on 16 vCPUs (AMD EPYC, Intel Xeon).", "r²SCAN response to a field in VASP, 4 runs (99 to 102 atoms): 1,047 to 1,710 s each on 16 vCPUs (AMD EPYC, Intel Xeon).", "r²SCAN+rVV10 force constants in VASP, 4 runs (99 to 102 atoms): 393 to 779 s each on 16 vCPUs (AMD EPYC, Intel Xeon).", "r²SCAN+rVV10 elastic constants in VASP, 6 runs (99 to 102 atoms): 708 to 1,124 s each on 16 vCPUs (AMD EPYC, Intel Xeon).", "HSE06 levels in VASP, 4 runs (99 to 102 atoms): 110 to 184 s each on 16 vCPUs (AMD EPYC, Intel Xeon).", "r²SCAN optical spectrum in VASP, 4 runs (99 to 102 atoms): 369 to 601 s each on 16 vCPUs (AMD EPYC, Intel Xeon).", "melt and quench on the learned potential PET-MAD-S 1.6, 2 runs (99 atoms): 3,436 to 9,451 s each on 4 vCPUs (AMD EPYC, Intel Xeon).", "r²SCAN response to a field in VASP (again, by damped steps, as the Born charges had missed their sum rule), 3 runs (99 to 102 atoms): 1,494 to 2,213 s each on 16 vCPUs (AMD EPYC, Intel Xeon)."]}